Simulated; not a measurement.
{"formula": "NaLiScF5", "space_group": "C2/c", "property": "spin–orbit splittings at the band edges", "method": {"name": "r²SCAN with spin–orbit coupling", "program": "dft", "known_error": "In our tests on 11 semiconductors with no atom heavier than tellurium, r²SCAN's split-off energies were typically 5% under the measured ones (in Carrier and Wei, arXiv:cond-mat/0403409), while its gaps are usually too narrow, and its spin splittings have had only one test against measurement (Sakano et al., arXiv:1205.3005)."}, "notes": ["The bands, and so the gap, were made self-consistent with spin–orbit coupling, with no atom moved.", "The crystal has an inversion, which with time reversal keeps every level twofold, so no band's spins are split.", "The remaining notes are on the crystal's structure and ground state.", "The gap of a halide in r²SCAN is typically 25 to 35% too narrow, by our tests."], "structure": {"cell": {"a": 6.59, "b": 9.185, "c": 7.523, "beta": 112.89}, "sites": [["Na", "4e", 0, 0.3483, 0.25], ["Li", "4e", 0, 0.6864, 0.25], ["Sc", "4a", 0, 0, 0], ["F", "4e", 0, 0.089, 0.25], ["F", "8f", 0.1231, 0.1899, 0.6278], ["F", "8f", 0.1869, 0.4401, 0.9273]], "relaxed_in": "r²SCAN", "starting_structure": "a calculated one from the Alexandria database"}, "values": {"r²SCAN_gap_without_the_coupling_eV": 7.46, "r²SCAN_gap_with_the_coupling_eV": 7.46, "valence_top_at": "Γ", "conduction_bottom_at": "Γ", "valence_spin_splitting_meV": 0, "valence_spin_splitting_coefficient_α_eV_Å": 0, "conduction_spin_splitting_meV": 0, "conduction_spin_splitting_coefficient_α_eV_Å": 0}, "ground_state": {"method": "r²SCAN", "program": "dft", "energy_above_hull_meV_per_atom": 26, "magnetic_order": "none"}, "notes_on_the_results": {"notes": ["Without the coupling, neither edge is a threefold level that lies clear of the other bands, so no split-off energy is given."]}, "run_times": {"this_property": ["r²SCAN+SOC single point with band energies (16 atoms, 45 k-points, with a search for the band edges over many further k-points): 18 s on 16 vCPUs (Intel Xeon)."]}}